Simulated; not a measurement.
{"formula": "NiFe2(PO4)2", "space_group": "P2_1", "property": "Bader charges", "method": {"name": "r²SCAN+U (U = 2.4 eV on Ni and 2.5 eV on Fe), with Bader's analysis of the density", "program": "our DFT code", "known_error": "In our tests on over 100 crystals, our DFT code's and VASP's mean charges of an element differed by 0.01 e in the median, and by about 0.3 e at most, in perchlorates, where our DFT code's match a calculation with all the electrons."}, "notes": ["Sites are numbered by element in the order of the structure's list, and are given only where an element's atoms differ by 0.05 e or more.", "A Bader charge is not an oxidation state: in a salt it's usually smaller, and in an alloy it also counts how the atoms share the space.", "Our own script averages the atoms' charges, and gives any maximum of the density on a bond between two like atoms of a non-metal or metalloid to those atoms.", "The remaining notes are on the crystal's structure and ground state.", "In our tests on oxides, the gap in r²SCAN with a U missed measured ones by 0.5 eV on average, and was about as often too wide as too narrow.", "r²SCAN+U can choose the wrong magnetic order, or give one to a crystal that really has none."], "caution": "The crystal's structure or ground state is in some doubt; see the notes after the results.", "values": {"mean_charges_e": {"Ni": 1.43, "Fe": 1.53, "P": 3.86, "O": -1.53}, "charges_of_unlike_sites_e": {"O1": -1.49, "O2": -1.54, "O3": -1.54, "O4": -1.52, "O5": -1.52, "O6": -1.54, "O7": -1.51, "O8": -1.54}, "mean_basin_volumes_Å3": {"Ni": 9.4, "Fe": 10.3, "P": 2.8, "O": 13.9}}, "structure": {"cell": {"a": 5.957, "b": 4.794, "c": 10.302, "beta": 91.1}, "sites": [["Ni", "2a", 0.2413, 0, 0.0258], ["Fe", "2a", 0.2364, 0.5227, 0.5301], ["Fe", "2a", 0.4958, 0.0068, 0.7542], ["P", "2a", 0.2495, 0.437, 0.8534], ["P", "2a", 0.2611, 0.074, 0.3445], ["O", "2a", 0.0536, 0.3186, 0.9308], ["O", "2a", 0.0676, 0.1867, 0.4259], ["O", "2a", 0.2504, 0.3258, 0.7134], ["O", "2a", 0.257, 0.1873, 0.2047], ["O", "2a", 0.2669, 0.7562, 0.8574], ["O", "2a", 0.2781, 0.7557, 0.3491], ["O", "2a", 0.4603, 0.2881, 0.9194], ["O", "2a", 0.4719, 0.2206, 0.4095]], "relaxed_in": "r²SCAN+U (U = 2.4 eV on Ni and 2.5 eV on Fe)", "starting_structure": "a calculated one from the Materials Project"}, "ground_state": {"method": "r²SCAN+U", "program": "our DFT code", "energy_above_hull_meV_per_atom": 15, "magnetic_order": "antiferromagnetic"}, "notes_on_the_results": {"notes": ["The remaining notes are on the crystal's structure and ground state.", "The crystal lies 15 meV per atom above another structure of this formula, one from the Materials Project in space group P2_1/c."]}, "run_times": {"this_property": ["Our DFT code, r²SCAN+U single point with Bader charges (26 atoms, 128 k-points, spin-polarised): 2.6 min on 16 vCPUs (Intel Xeon)."]}}